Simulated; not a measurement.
{"formula": "SrMg2ZnGa", "space_group": "I4mm", "property": "orbital make-up of the electronic states", "method": {"name": "r²SCAN, with Löwdin's projections of the states", "program": "our DFT code", "known_error": "In our tests on 61 crystals, our DFT code and VASP agreed within 0.05 eV on a centre and 1 point on a share nine times in ten, but another choice of orbitals often changes a share by 10 to 60% of itself, and typically moves a centre by 0.1 eV, or by 0.3 for an early metal's d and 0.7 for a metal's p."}, "notes": ["Our DFT code projects the states on free atoms' orbitals, made orthogonal by Löwdin's method, and our own script averages over energy, so counts and shares are approximate.", "A shell's centre is the mean energy of the middle 80% of its filled states, over all its element's atoms, and its marks are the means around their 10% and 90% points. Its count includes its share of the bonds, so a formally empty shell has one too.", "In our tests against measurement (in arXiv:1505.05245 and arXiv:2007.11150), r²SCAN put the d states of Zn and Cd 1.6 to 3.2 eV too high.", "Energies are from the Fermi level, and states are counted down to −17 eV. A shell may have gaps between its marks, so its centre is a mean and needn't be a level. Weight in a distant band can pull a mark far out, and the centre too.", "Densities of states are of both spins, and are converged to about 5%, except beside narrow peaks and in dips. Those at the Fermi level are averaged over about 0.1 eV, so beside a steep edge they take in its tail.", "The rest of the states lies in shells that aren't named, such as most elements' outer s, or in no orbital, as between the atoms. Most metals' empty p shells aren't projected on, so their neighbours' counts and shares take in part of that weight.", "The empty d shell of Sr is projected on for the shares, and not for the counts.", "The d shell of Sr is wide enough to take in part of the neighbours' states, so its weight at the Fermi level can be too high."], "values": {"filled_shells": {"Zn 3d": {"electrons_per_atom": 10.0, "centre_eV": -7.28, "lower_mark_eV": -7.4, "upper_mark_eV": -7.2}, "Ga 4s": {"electrons_per_atom": 1.7, "centre_eV": -5.98, "lower_mark_eV": -7.6, "upper_mark_eV": -2.3}, "Ga 4p": {"electrons_per_atom": 3.6, "centre_eV": -1.58, "lower_mark_eV": -3.9, "upper_mark_eV": -0.2}}, "states_at_the_fermi_level_per_eV_per_atom": 0.63, "mean_states_per_eV_per_atom_in_ranges_from_the_fermi_level": {"−1.5 to 0 eV": 0.52, "−0.3 to 0 eV": 0.7, "0 to 0.3 eV": 0.51, "0 to 1.5 eV": 0.35}, "shares_at_the_fermi_level_percent": {"Ga 4p": 36, "Sr 4d": 30, "Ga 4s": 1, "the rest": 33}, "states_at_the_fermi_level_per_eV_per_atom_of_its_element": {"Sr 4d": 0.94, "Zn 3d": 0.009, "Ga 4s": 0.035, "Ga 4p": 1.15}}, "structure": {"cell": {"a": 4.543, "c": 11.67}, "sites": [["Sr", "2a", 0, 0, 0], ["Mg", "4b", 0, 0.5, 0.2465], ["Zn", "2a", 0, 0, 0.3915], ["Ga", "2a", 0, 0, 0.6062]], "relaxed_in": "r²SCAN", "starting_structure": "a calculated one from the Open Quantum Materials Database"}, "ground_state": {"method": "r²SCAN", "program": "our DFT code", "energy_above_hull_meV_per_atom": 9, "magnetic_order": "none"}, "notes_on_the_results": {"notes": ["Within 1.5 eV of the Fermi level the density of states, per eV and atom and averaged over about 0.1 eV, is highest (0.72) at −0.20 eV. It stays above half of that from −1.58 to +0.42 eV, which reaches beyond those 1.5 eV. Within 1.5 eV of the Fermi level it is lowest (0.26) at +0.95 eV."]}, "run_times": {"this_property": ["Our DFT code, r²SCAN single point with density of states, 2 runs (5 atoms, 9×9×9 k-mesh, 16×16×16 k-mesh for the density of states): 17 s each on 16 vCPUs (AMD EPYC).", "Of these, the runs added for the analysis of the shells (methods run: r²SCAN) used 4.5 vCPU-minutes.", "Of these, the runs added for the analysis of the Fermi level (methods run: r²SCAN) used 4.5 vCPU-minutes.", "A calculation may also rest on runs that weren't added for it."]}}